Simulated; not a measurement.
{"formula": "Ir5Zn", "space_group": "P4/mmm", "property": "electric field gradients and quadrupole couplings", "method": {"name": "r²SCAN", "program": "dft", "known_error": "In our tests on 74 crystals, 83 quadrupole couplings of various elements lay typically 10% from the measured ones, and within 25% four times in five, though small ones can be far off."}, "notes": ["Spin–orbit coupling is left out, which can move the gradients at and beside Ir. In our tests it moved some heavy elements' by next to nothing, and Bi's in Bi₂Se₃ by over half."], "caution": "Some of these results are doubtful; see the notes after them.", "structure": {"cell": {"a": 2.725, "c": 11.394}, "sites": [["Ir", "1a", 0, 0, 0], ["Ir", "2g", 0, 0, 0.3329], ["Ir", "2h", 0.5, 0.5, 0.1693], ["Zn", "1d", 0.5, 0.5, 0.5]], "relaxed_in": "r²SCAN", "starting_structure": "a calculated one from the Alexandria database"}, "values": {"sites": null}, "ground_state": {"method": "r²SCAN", "program": "dft", "energy_above_hull_meV_per_atom": 38, "magnetic_order": "none"}, "notes_on_the_results": {"notes": ["The gradients are for atoms at rest. Vzz is the tensor's principal value of largest size, in 10²¹ V/m², and η its asymmetry. C_Q is the size of eQVzz/h, for ¹⁹¹Ir, which has spin 3/2 and Q = +816 mb (Stone, IAEA, INDC(NDS)-0833, 2021). A site's number counts its element's sites in the structure's order. None is given as a value, since a gradient at Ir didn't settle.", "The gradient at Ir1 didn't settle, since its Vzz of about +0.33 changes by 0.24 on a coarser mesh of k-points.", "At Ir2, Vzz = +9.03 along c and η = 0, so ¹⁹¹Ir has C_Q = 178 MHz and its NQR line at 89.0 MHz.", "At Ir3, Vzz = −3.45 along c and η = 0, so ¹⁹¹Ir has C_Q = 68.0 MHz and its NQR line at 34.0 MHz.", "By Löwdin's projections, Ir2's d orbitals hold 8.08 electrons, and dxy + dx²−y² − (dxz + dyz)/2 − dz² is −0.13, with z along the axis of Vzz; Ir3's d orbitals hold 7.85 electrons, and dxy + dx²−y² − (dxz + dyz)/2 − dz² is −0.01, with z along the axis of Vzz. These counts move charge from anions to cations, so they compare only between sites with like neighbours, and to about 0.03 electron. A positive imbalance makes Vzz more positive, but uneven p orbitals, which aren't counted, often outweigh it.", "Vzz at other sites: Zn −3.58.", "At another element's site that isn't called unsure, a coarser mesh of k-points may change the gradient by up to a quarter, or by 0.04 × 10²¹ V/m² where it is small."]}, "run_times": {"this_property": ["r²SCAN single point with electric field gradients (6 atoms, 4,410 k-points, 800 eV cutoff): 49 s on 16 vCPUs (AMD EPYC).", "r²SCAN single point with electric field gradients (6 atoms, 2,166 k-points, 800 eV cutoff): 87 s on 4 vCPUs (AMD EPYC).", "r²SCAN single point (6 atoms, 972 k-points): 16 s on 4 vCPUs (AMD EPYC).", "Together these used 20 vCPU-minutes."]}}